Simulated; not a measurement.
{"formula": "LaAs2", "space_group": "P2_1/c", "property": "point defect", "of": {"defect": "N on As's site", "site": ["As", "4e", 0.4649, 0.15, 0.6704]}, "method": {"name": "r²SCAN+rVV10 supercell at one k-point, searched from several starting structures in PBEsol, corrected for its size, and set against HSE06's band edges", "program": "VASP 6.6.1, with our DFT code for the band edges and the permittivity, and pydefect 0.10.1 for the correction"}, "notes": ["Charges from +2 to −2 were calculated, in a supercell of 48 atoms whose images lie 11.0 Å apart. There, at one mean-value k-point, away from Γ, VASP relaxed 16 defect structures with PBEsol, and then, with r²SCAN+rVV10, the best at each charge that the defect held. A relaxation stops, often at its first step in the second functional, once it is predicted to gain under 4 meV more in the first or 8 meV in the second, and that gain is counted. One that runs out of steps may have up to 50 meV left. The size correction (after Kumagai and Oba) uses a static permittivity of 19 to 27 by axis. Of two sites it is on the one that is lowest at a charge of 0, by 0.19 eV in PBEsol. Its other charges were started only there, and on another site its levels may differ.", "N₂ is taken as no richer than at 1000 K and 1 bar, and all else is at 0 K.", "An electron that might trap itself beside it wasn't sought. Only the nearest neighbours are listed, so longer bonds may be left out."], "caution": "Some of these results are doubtful; see the notes after them.", "values": {"host_band_gap_eV": 0.4, "stable_charges": [0], "transition_levels": [], "formation_energy_with_fermi_level_at_valence_band_top_eV": {"0": 2.54, "-2": 3.37}, "formation_energy_with_fermi_level_in_mid_gap_eV": 2.54, "growth_for_these_energies": {"favours_the_defect": "most", "chemical_potentials_from_elements_at_0_K_eV": {"N": -1.03, "As": -0.09}, "in_equilibrium_with": ["N₂ gas at 1000 K and 1 bar", "solid LaAs from the Materials Project"]}}, "structure": {"cell": {"a": 4.24, "b": 6.935, "c": 10.683, "beta": 106.6}, "sites": [["La", "4e", 0.0877, 0.1847, 0.361], ["As", "4e", 0.284, 0.6228, 0.4506], ["As", "4e", 0.4649, 0.15, 0.6704]], "relaxed_in": "r²SCAN+rVV10", "starting_structure": "a calculated one from the Materials Project"}, "ground_state": {"method": "r²SCAN+rVV10", "program": "our DFT code", "energy_above_hull_meV_per_atom": 0, "magnetic_order": "none"}, "notes_on_the_results": {"notes": ["Aligned by the mean electrostatic potential, HSE06's valence-band top lies 0.06 eV below r²SCAN+rVV10's, and its conduction-band bottom 0.06 eV above r²SCAN+rVV10's, whose gap is 0.28 eV with the supercell's settings. Unless it is said below, a deep level stays put while those edges move, so its depth changes by that edge's shift.", "The defect is neutral at every Fermi level, with no level in the gap. No negative state was found to be stable in the gap (though the crossing (0/−2) lies only 0.02 eV inside the conduction band).", "At a charge of 0, it has 1 As at 1.90 Å, where As had 1 As at 2.46 Å, and lies 0.7 Å off the site.", "At a charge of −2 it or the atoms near it can rearrange, but the best such structure that was found misses being stable by 0.04 eV where it comes nearest: it has 4 La at 2.33 to 2.50 Å, where As had 1 As at 2.46 Å (of which 1 As is now 3.31 Å away), and lies 1.1 Å off the site, and one La atom has moved 1.2 Å towards the defect's site.", "Much of the conduction-band bottom lies on La, whose 4f levels r²SCAN+rVV10 misplaces, so the defect's levels are less sure than usual.", "The remaining notes are on the crystal's structure and ground state.", "In r²SCAN+rVV10, a gap as narrow as this crystal's is often half the real one, or less."], "on_the_method": {"known_error": "This sort of defect wasn't checked systematically, but donors' levels deeper than 0.1 eV were 0.4 eV from measured ones on average, and anion vacancies' 0.6 eV; formation energies were 0.5 eV off for Schottky and Frenkel pairs, nearly all in halides, and a like calculation of neutral oxygen vacancies was 0.8 eV off."}}, "run_times": {"this_property": ["Our DFT code, r²SCAN single point, 2 runs (12 atoms): 11 s (36 k-points) and 24 s (126 k-points) on 4 vCPUs (AMD EPYC).", "Our DFT code, r²SCAN single point with band energies, 2 runs (12 atoms, 72 k-points): 12 s (bands at 47 k-points) and 20 s (bands at 157 k-points) on 16 vCPUs (AMD EPYC).", "Our DFT code, r²SCAN single point with band energies (12 atoms, 72 k-points, bands at 10 k-points): 15 s on 4 vCPUs (AMD EPYC).", "Our DFT code, HSE06 single point with band energies (12 atoms, 48 k-points, bands at 7 k-points): 5.4 min on 16 vCPUs (Intel Xeon).", "Our DFT code, r²SCAN single point with band energies (12 atoms, 72 k-points, bands at 4 k-points): 26 s on 4 vCPUs (Intel Xeon).", "Our DFT code, r²SCAN DFPT Γ-point phonons, permittivity and Born charges with their ground state (12 atoms, 72 k-points, further k-points of its own for the field's response): 2.4 min on 16 vCPUs (Intel Xeon).", "pydefect, finite-size charge corrections, 13 runs: 2 to 3 s each on 4 vCPUs (AMD EPYC), summing to 27 s.", "Its runs, timed or not, include those on the perfect crystal, and any on an element, but not those behind its hull of competing phases."]}}